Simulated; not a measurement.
{"formula": "Dy2O3", "space_group": "C2/m", "property": "elastic stiffness", "method": {"name": "r²SCAN, from the stresses under strains of about 1% with the atoms relaxed, at 0 K", "program": "our DFT code", "known_error": "In our tests of r²SCAN on semiconductors and insulators without moments, the bulk modulus was typically 6% from the measured one (167 crystals), and the shear modulus 4%, mostly too high (57)."}, "notes": ["The constants are the independent ones, in Voigt's notation, with x along a and y in the plane of a and b.", "The first three moduli are a polycrystal's, as Hill's means of Reuss's and Voigt's bounds, and they give the sound speeds and the Debye temperature. The hydrostatic bulk modulus is a single crystal's, in the limit of zero pressure. The minimum conductivity is Cahill's estimate of what vibrations alone would carry in the same solid fully disordered, at high temperature, and isn't the crystal's.", "An elastically stable crystal can still have unstable vibrations.", "With 4f held in the core, any softening from those electrons' order or their response to a strain is left out. In our tests on 19 such crystals of trivalent lanthanides, eight of them elements, the bulk modulus was typically 4% from the measured one.", "The remaining notes are on the crystal's structure and ground state.", "Dy is calculated as trivalent, with its 4f electrons held in the core, so their moment and levels are left out. Its PAW file is pslibrary's, regenerated with an added f projector that was set by agreement with VASP.", "The gap in r²SCAN is usually too narrow, but the 4f levels that are left out, above all Pr's and Tb's, can really lie inside a wide gap, and make the real one narrower still."], "caution": "The crystal's structure or ground state is in some doubt; see the notes after the results.", "structure": {"cell": {"a": 13.91, "b": 3.486, "c": 8.596, "beta": 100.07}, "sites": [["Dy", "4i", 0.135, 0, 0.487], ["Dy", "4i", 0.1907, 0, 0.1373], ["Dy", "4i", 0.4669, 0, 0.1869], ["O", "2a", 0, 0, 0], ["O", "4i", 0.0287, 0, 0.6564], ["O", "4i", 0.2941, 0, 0.3764], ["O", "4i", 0.3251, 0, 0.0299], ["O", "4i", 0.3721, 0, 0.7175]], "relaxed_in": "r²SCAN", "starting_structure": "a calculated one from the Open Quantum Materials Database"}, "values": {"bulk_modulus_GPa": 161, "shear_modulus_GPa": 71.1, "young_modulus_GPa": 186, "poisson_ratio": 0.31, "elastically_stable": true, "elastic_constants_GPa": {"C11": 208, "C12": 137, "C13": 93.0, "C22": 286, "C23": 102, "C33": 318, "C44": 42.1, "C55": 79.4, "C66": 101, "C15": 19.8, "C25": 19.2, "C35": -5.1, "C46": 7.7}, "density_g_per_cm3": 9.06, "hydrostatic_bulk_modulus_GPa": 158, "bulk_modulus_bounds_GPa": [158, 164], "shear_modulus_bounds_GPa": [65.7, 76.5], "universal_anisotropy_index": 0.86, "bulk_over_shear_modulus": 2.26, "young_moduli_along_x_y_z_GPa": [134, 189, 265], "linear_compressibilities_along_x_y_z_per_TPa": [3.19, 1.42, 1.74], "longitudinal_sound_speed_km_per_s": 5.31, "transverse_sound_speed_km_per_s": 2.8, "mean_sound_speed_km_per_s": 3.13, "debye_temperature_K": 390, "minimum_lattice_thermal_conductivity_W_per_m_K": 1.1}, "measured": ["Measured on Dy2O3 (Mn2O3 type, Ia-3): Debye temperature 377.9 K (polycrystal, 298 K, from elastic constants).", "Measured on Dy2O3 (Ia-3): Poisson's ratio 0.313 (293 K).", "Measured on Dy2O3 (Ia-3): Young's modulus 170.5 GPa (ceramic, pore-free).", "Measured on Dy2O3 (Ia-3): Young's modulus 169.1 GPa (polycrystal, sonic resonance).", "Measured on Dy2O3 (Ia-3): bulk modulus 144 GPa (powder, sonic resonance).", "Measured on Dy2O3 (Ia-3): bulk modulus 150 GPa (293 K).", "Measured on Dy2O3 (Ia-3): density 8300 kg/m³.", "Measured on Dy2O3 (Ia-3): density 8.16 g/cm³.", "Measured on Dy2O3 (cubic, Ia-3): density 8.17 g/cm³ (theoretical density).", "Measured on Dy2O3 (Mn2O3 type, Ia-3): longitudinal speed of sound 5.382 km/s (polycrystal, 298 K, resonance).", "Measured on Dy2O3 (Ia-3): shear modulus 65 GPa (ceramic, 298 K, extrapolated to zero porosity).", "Measured on Dy2O3 (Mn2O3 type, Ia-3): transverse speed of sound 2.809 km/s (polycrystal, 298 K, resonance)."], "ground_state": {"method": "r²SCAN", "program": "our DFT code", "energy_above_hull_meV_per_atom": 27, "magnetic_order_without_4f_moments": "none"}, "notes_on_the_results": {"notes": ["The remaining notes are on the crystal's structure and ground state.", "The crystal lies 27 meV per atom above another structure of this formula, one from the Materials Project in space group Ia-3."]}, "run_times": {"this_property": ["Our DFT code, r²SCAN relaxation in a fixed cell for the elastic constants, 6 runs (15 atoms, 108 k-points): from 11 s (3 steps) to 2.1 min (5 steps) on 4 vCPUs, summing to 3.9 min.", "Our DFT code, r²SCAN relaxation in a fixed cell for the elastic constants, 2 runs (15 atoms, 108 k-points): 18 s (5 steps) and 32 s (4 steps) on 16 vCPUs.", "Our DFT code, r²SCAN relaxation in a fixed cell for the elastic constants (15 atoms, 108 k-points, 5 steps): 4 s on one H100 GPU.", "Together these used 29 vCPU-minutes and 4 s of an H100."]}}